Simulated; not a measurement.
{"formula": "Sr3Co2O6", "space_group": "C2", "property": "plasma frequency and Fermi velocity", "method": {"name": "r²SCAN+U (U = 2.3 eV on Co)", "program": "The DFT code and BoltzTraP2 26.3.1", "known_error": "In our tests on 28 metals, its plasma frequencies missed the measured ones by 13% in the median and were mostly too high, most of all in the magnets Fe and FeSn, at 1.7 and 2.6 times the measured."}, "notes": ["BoltzTraP2 interpolated the bands from 650 irreducible k-points. The sums over the Fermi surface are at 300 K, without spin–orbit coupling. The plasma frequency is Drude's, unscreened. All electrons are taken to have one mean free path λ, which isn't calculated. Correlations that make electrons heavier are left out.", "These figures depend on the U, and this method can leave a real Mott insulator metallic.", "These are the figures of the magnetic order that is given, and can change much with that order.", "The remaining notes are on the crystal's structure and ground state.", "The crystal's structure is within 0.1 Å of space group Immm.", "r²SCAN+U can choose the wrong magnetic order, or give one to a crystal that really has none.", "With a U, an order of the d orbitals can distort a crystal far more than it really does."], "caution": "Some of these results are doubtful; see the notes after them.", "structure": {"cell": {"a": 23.126, "b": 3.866, "c": 11.323, "beta": 119.22}, "sites": [["Sr", "2a", 0, 0, 0], ["Sr", "4c", 0.0007, 0.9996, 0.6847], ["Sr", "4c", 0.18, 0.0033, 0.8477], ["Sr", "4c", 0.18, 0.9959, 0.5122], ["Sr", "4c", 0.189, 0.9993, 0.1897], ["Co", "4c", 0.0964, 0.4959, 0.2619], ["Co", "4c", 0.0969, 0.5033, 0.9324], ["Co", "4c", 0.0977, 0.5006, 0.5973], ["O", "4c", 0.0004, 0.4997, 0.8565], ["O", "4c", 0.0828, 0.5009, 0.4272], ["O", "4c", 0.0849, 0.9996, 0.5859], ["O", "4c", 0.0858, 0.4969, 0.7427], ["O", "4c", 0.0964, 0.0014, 0.2467], ["O", "4c", 0.0969, 0.998, 0.9475], ["O", "4c", 0.1923, 0.4994, 0.032], ["O", "4c", 0.192, 0.4996, 0.3542], ["O", "4c", 0.1941, 0.4998, 0.6927]], "relaxed_in": "r²SCAN+U (U = 2.3 eV on Co)", "starting_structure": "a calculated one from the Materials Project"}, "values": {"plasma_frequency_eV": 1.82, "rms_fermi_velocity_1e5_m_per_s": 4.93, "resistivity_times_mean_free_path_1e-16_ohm_m2": 73.7, "lowest_plasma_frequency_eV": 0.04, "highest_plasma_frequency_eV": 3.14, "resistivity_times_mean_free_path_along_best_axis_1e-16_ohm_m2": 24.6, "resistivity_times_mean_free_path_along_worst_axis_1e-16_ohm_m2": null}, "ground_state": {"method": "r²SCAN+U", "program": "dft", "energy_above_hull_meV_per_atom": 38, "magnetic_order": "antiferromagnetic", "kind_of_order_is_decided_in_this_method": false}, "notes_on_the_results": {"notes": ["The plasma frequency is 3.14 eV along b, 0.05 at 7° from a and 0.04 at 7° from the normal to the ab plane, with a root mean square of 1.82. On their own k-mesh, these sums have 0.069 states per eV and atom at the Fermi level.", "The resistivity times λ is 24.6 × 10⁻¹⁶ Ω m² along b, 82000 at 12° from a and over 100000 at 12° from the normal to the ab plane, with a harmonic mean of 73.7. A product of over 999 isn't given as a value, since it is only rough, and the k-mesh's noise can make it far too low.", "A plasma frequency under 0.2 eV may be mostly the k-mesh's noise.", "Its free electrons move almost only along one direction. Such a metal often opens a gap by a Peierls distortion, which needs a larger cell or less symmetry than the relaxation allows.", "The remaining notes are on the crystal's structure and ground state.", "The crystal's relaxation began in space group Immm with 33 atoms in the primitive cell, and didn't keep that symmetry.", "The crystal lies 38 meV per atom above another structure of this formula, one from the Materials Project in space group R-3c.", "The magnetic order is undecided, since the lowest states are too close to rank with confidence.", "The crystal comes out as a metal with its U, which suits insulators: a U favours moments, and an order of charges or orbitals that would open a gap can be missed."]}, "run_times": {"this_property": ["r²SCAN+U single point with band energies, 6 runs (33 atoms, 225 k-points, spin-polarised): from 4.6 min (bands at 242 k-points) to 15 min (bands at 325 k-points) on 16 vCPUs, summing to 60 min.", "BoltzTraP2, band interpolation and Boltzmann transport, 3 runs (33 atoms, 10 bands): from 3 s (91 irreducible k-points) to 4 s (650 irreducible k-points) on 4 vCPUs (AMD EPYC), summing to 10 s.", "Together these used 16 vCPU-hours."]}}